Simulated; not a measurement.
{"formula": "In2SbAs", "space_group": "P-4m2", "property": "barrier to an atom's migration", "of": {"atom": "In", "mechanism": "interstitial", "path": "the easiest"}, "method": {"name": "r²SCAN+rVV10 in a supercell, on paths from nudged elastic bands in the learned potential PET-MAD", "program": "The DFT code, with UPET 0.3.1 and ASE 3.30 for the paths"}, "notes": ["The barrier is the least energy, above the lowest form of one isolated interstitial, at which the hops that were found join into an endless path. The energy to make the interstitial, its binding to other defects, and zero-point motion are left out.", "The potential's own values and the hops' lengths come from structures that the learned potential PET-MAD relaxed and DFT didn't. The potential was trained on r²SCAN.", "The limiting hop is that of DFT's path, and needn't be the one that sets the potential's own barrier.", "The search follows a limited number of forms and hops, and can miss a lower path.", "Fixed settings of the search for hops, unless a run says otherwise: BFGS relaxes the defect's forms to 0.015 eV/Å or for 150 steps, whichever comes first. A band starts with 5 to 9 images between its ends, and has springs of 1 eV/Å² and the improved tangent. FIRE moves it to 0.3 eV/Å or for 25 steps, and then, with its top image climbing and looser limits for the others, to 0.04 eV/Å or for 80 steps. A band that passes a resting place is split there. A top image that hasn't settled is then moved on its own, by BFGS. A hop is given up if its ends relax to other places, if over 0.12 eV/Å is left on its top image, or if an atom jumps over 2.2 Å between images. In a larger cell BFGS relaxes each form and saddle to 0.01 eV/Å or for 110 steps, with a saddle kept from moving along its band. Any band still running 120 minutes into the search is stopped, and so is any relaxation at 180 minutes.", "Fixed settings of DFT's correction of a hop: it takes up to 10 quasi-Newton steps, which start from the potential's force constants and move no atom over 0.2 Å. They end once the next is predicted to change the energy by under 0.02 eV, or 0.06 after the last that is allowed, and that change is added. A saddle whose first forces reach 0.15 eV/Å (rms) is also tested by a step off it, if any step is left.", "The values leave out spin–orbit coupling."], "caution": "Some of these results are doubtful; see the notes after them.", "structure": {"cell": {"a": 4.456, "c": 6.309}, "sites": [["In", "2g", 0, 0.5, 0.2669], ["Sb", "1a", 0, 0, 0], ["As", "1c", 0.5, 0.5, 0.5]], "relaxed_in": "r²SCAN+rVV10", "starting_structure": "an ordered model of a disordered alloy, made by putting other elements into a structure from the Materials Project or the Crystallography Open Database and relaxing it with the learned potential PET-OMat"}, "values": {"barrier_eV": 0.83, "path_crosses_the_crystal": "in all three directions", "hops_calculated_in_DFT": [{"between": "form A and form C", "atoms_move_by_Å": [2.79, 2.65], "saddle_above_the_lowest_form_eV": 0.83}, {"between": "form A and form B", "length_Å": 2.72, "direction": "along ⟨201⟩", "saddle_above_the_lowest_form_eV": 1.26}, {"between": "form C and form B", "length_Å": 2.72, "direction": "along ⟨201⟩", "saddle_above_the_lowest_form_eV": 1.31}], "energy_above_the_lowest_form_eV": {"form A": 0.0, "form B": 0.43}, "neighbours_of_the_atom_that_moves_farthest": {"at_the_limiting_saddle": "1 As at 2.68 Å and 2 Sb at 2.74 to 2.84 Å", "nearest_other_atom_there": "In at 3.01 Å", "nearest_As_there_had_they_not_moved": "2.54 Å"}, "by_the_learned_potential_alone": {"barrier_without_size_correction_eV": 0.81, "energies_along_the_limiting_hop_without_size_correction_eV": [0.0, 0.15, 0.75, 1.04, 0.96, 0.83, 0.69, 0.53, 0.41], "limiting_hop_bows_by_Å": 0.2}}, "ground_state": {"method": "r²SCAN+rVV10", "program": "dft", "energy_above_hull_meV_per_atom": 23, "magnetic_order": "none"}, "notes_on_the_results": {"notes": ["The supercell has 64 atoms and repeats every 12.6 Å, with the crystal's lattice held. The interstitial is neutral, since the crystal comes out as a metal. If the real one has a gap, its interstitial may be charged, and have another barrier.", "As the potential relaxes it in this supercell, without DFT, the interstitial can rest in several forms. Form A is at (0.50, 0.50, 0.00), with 4 In at 3.01 Å, 2 As at 3.13 Å and 4 Sb at 3.19 Å. Form B, which is 0.08 eV higher, is at (0.50, 0.00, 0.25), with 2 As at 2.78 Å and 2 Sb at 2.88 Å. Form C, which is 0.41 eV higher, is at (0.00, 0.00, 0.50), with 4 In at 2.91 Å, 4 As at 3.15 to 3.19 Å and 2 Sb at 3.22 Å.", "The barrier isn't corrected for the strain between the defect and its periodic copies, which is often worth 0.1 eV. The potential's correction, from a cell of 256 atoms (21.8 Å), wasn't applied, since the potential is too far from r²SCAN+rVV10 here.", "On the potential's interstitial and saddle, r²SCAN+rVV10 found forces of 0.11 eV/Å (rms). Relaxing them in r²SCAN+rVV10 moved atoms by up to 0.56 Å. That took 1 step for the interstitial and 7 steps for the saddle.", "In the supercell the potential has 0.81 eV for the saddle that limits its own easiest path, and on the same structures, with no atom moved, a second potential, PET-OMat, has 0.92 eV.", "The remaining notes are on the crystal's structure and ground state.", "Another structure of this formula, one from Alexandria in space group I-42d, lies 13 meV per atom below the crystal.", "The ground state's bands, in r²SCAN+rVV10, touch or overlap only slightly, and that functional can close a real gap."]}, "run_times": {"this_property": ["The learned potential PET-MAD, relaxations and nudged elastic bands for an interstitial's hops (65 atoms, at least 4 paths, minima and saddles relaxed again with 257 atoms): 74 s on 16 vCPUs (Intel Xeon).", "The learned potential PET-MAD, finite-difference Hessian to precondition DFT's steps, 5 runs (65 atoms): 45 to 67 s each on 4 vCPUs (AMD EPYC), summing to 4.8 min.", "r²SCAN+rVV10 single point, 19 runs (65 atoms, 45 k-points): 69 s to 7.3 min each on 16 vCPUs, summing to 58 min.", "Together these used 16 vCPU-hours."]}}